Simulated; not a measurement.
{"formula": "CaO", "space_group": "Fm-3m", "property": "effective masses", "method": {"name": "r²SCAN without spin–orbit coupling or phonons, as the bare bands' conductivity masses, averaged over each edge's carriers at 300 K", "program": "The DFT code and BoltzTraP2 26.3.1", "known_error": "In our tests against HSE06 with spin–orbit coupling, r²SCAN's mean masses were 8% off for the electrons of 12 semiconductors and 13% off for the holes of nine, which were mostly too light."}, "notes": ["The distance to the next band is the least at one k-point, among the states within 0.1 eV of the edge.", "The remaining notes are on the crystal's structure and ground state.", "The gap in r²SCAN is typically 20 to 30% too narrow, by our tests."], "values": {"electron_mass_mₑ": 0.57, "electron_density_of_states_mass_mₑ": 1.3, "effective_density_of_conduction_states_at_300_K_per_cm3": 3.9e+19, "conduction_bottom_at": "X", "distance_to_the_next_conduction_band_eV": 4.41, "hole_mass_mₑ": 1.4, "hole_density_of_states_mass_mₑ": 3.4, "effective_density_of_valence_states_at_300_K_per_cm3": 1.6e+20, "valence_top_at": "Γ", "distance_to_the_next_valence_band_eV": 0.0}, "measured": ["Measured on CaO (phase not stated): electron mass 0.68 m_e (700 to 800 K, polaron, Hall mobility)."], "structure": {"cell": {"a": 4.795}, "sites": [["Ca", "4a", 0, 0, 0], ["O", "4b", 0.5, 0.5, 0.5]], "relaxed_in": "r²SCAN", "starting_structure": "a measured one from the Crystallography Open Database"}, "ground_state": {"method": "r²SCAN", "program": "dft", "energy_above_hull_meV_per_atom": 0, "magnetic_order": "none"}, "notes_on_the_results": {"notes": ["Three bands meet at the valence top."]}, "run_times": {"this_property": ["r²SCAN single point with band energies, 6 runs (2 atoms, 7×7×7 k-mesh): from 1 s (bands at 72 k-points) to 2 s (bands at 320 k-points) on 4 vCPUs, summing to 10 s.", "BoltzTraP2, band interpolation and Boltzmann transport (2 atoms, 4 bands, 412 irreducible k-points): 53 s on 4 vCPUs (Intel Xeon).", "Together these used 4.2 vCPU-minutes."]}}